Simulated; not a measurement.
{"series": "On β-ZrF₄(-111), one Zr atom takes one NMe₂ after another", "what_changes": "their number", "about": "These values are gathered from the members' own records, and the series may have further members that aren't given here. A pair of members is compared in the methods that have both. The methods disagree on it if two put it in opposite orders, each by more than any stated margin, and it's otherwise too close to tell if one is within that margin. Signs are counted likewise. A percentage is null where the mean size is within the margin. Agreement between methods doesn't show that they're right.", "quantities": [{"quantity": "the energy to take up the last ligand from its acid, in eV", "methods_and_checks": ["A model of a step in thermal atomic layer etching. Materials and reagents are varied systematically, so this pair needn't be a known or workable etch. Each value is the energy of its equation's right side less the left, so a large positive one is a very unfavourable step. What isn't in square brackets is a gas. Each gas is the one written molecule, though some would condense or form dimers, as those of Al and Ga do strongly. Plane-wave PAW DFT, with no zero-point terms. Learned potentials proposed the structures, r²SCAN+rVV10 converged them, and any other method is a single point on those. RPBE has no dispersion term, so can put a state that dispersion binds, as it does a large adsorbed molecule, far too high. This sort missed our check against the temperatures at which chlorosilanes and TiCl₄ begin to etch fluoride powders, which tests only an order. Over 17 cases, the energy of an atom's whole removal from one flat face in r²SCAN+rVV10 put 28 of 38 like pairs (74%) in the measured order, where the mark was 75% and chance gives 50%. Those cases rest on seven slabs, and no other ligand or sort of surface was tested. With two or more ligands on the atom, one search alone can miss a far lower form. "], "members": [{"member": "1", "note": "[surface] + HNMe₂ → [Zr with 1 NMe₂] + HF. NMe₂ is dimethylamide.", "r²SCAN+rVV10": 0.79, "HSE06-D3(BJ)": 0.73, "rev-vdW-DF2": 0.77, "RPBE": 1.08, "ωB97M-V": 0.81}, {"member": "2", "note": "[Zr with 1 NMe₂] + HNMe₂ → [Zr with 2 NMe₂] + HF. NMe₂ is dimethylamide. By a learned potential, the surface with 2 NMe₂ on its Zr atom and 2 F fewer is metastable by about 0.8 eV.", "r²SCAN+rVV10": 1.28, "HSE06-D3(BJ)": 1.21, "rev-vdW-DF2": 1.24, "RPBE": 1.99, "ωB97M-V": 1.23}, {"member": "3", "note": "[Zr with 2 NMe₂] + HNMe₂ → [Zr with 3 NMe₂] + HF. With 3 NMe₂, the Zr atom has moved 2.7 Å from its site, and is already partly removed. NMe₂ is dimethylamide. By a learned potential, the surface with 3 NMe₂ on its Zr atom and 3 F fewer is metastable by about 0.8 eV.", "r²SCAN+rVV10": 1.44, "HSE06-D3(BJ)": 1.22, "rev-vdW-DF2": 1.28, "RPBE": 1.51, "ωB97M-V": 1.51}, {"member": "4", "note": "[Zr with 3 NMe₂] + HNMe₂ → [Zr with 4 NMe₂] + HF. With 3 NMe₂, the Zr atom has moved 2.7 Å from its site, and is already partly removed. With 4 NMe₂, the Zr atom has moved 2.6 Å from its site, and is already partly removed. NMe₂ is dimethylamide. By a learned potential, the surface with 3 NMe₂ on its Zr atom and 3 F fewer is metastable by about 0.8 eV.", "r²SCAN+rVV10": 1.38, "HSE06-D3(BJ)": 1.13, "rev-vdW-DF2": 1.2, "RPBE": 1.76, "ωB97M-V": 1.3}], "agreement": {"margin": 0.03, "all methods but RPBE": {"on_each_member's_sign": {"agree": 4, "disagree": 0}, "on_each_pair's_order": {"agree": 4, "disagree": 1, "too_close_to_tell": 1}}, "all methods": {"on_each_member's_sign": {"agree": 4, "disagree": 0}, "on_each_pair's_order": {"agree": 3, "disagree": 3}}, "HSE06-D3(BJ) against r²SCAN+rVV10": {"on_each_member's_sign": {"agree": 4, "disagree": 0}, "on_each_pair's_order": {"agree": 4, "disagree": 1, "too_close_to_tell": 1}, "mean_difference": -0.15, "mean_absolute_difference_as_percent_of_the_mean_size": 12.3, "mean_absolute_difference_in_changes_between_members_as_percent_of_their_mean_size": 35.1}, "rev-vdW-DF2 against r²SCAN+rVV10": {"on_each_member's_sign": {"agree": 4, "disagree": 0}, "on_each_pair's_order": {"agree": 5, "disagree": 1}, "mean_difference": -0.1, "mean_absolute_difference_as_percent_of_the_mean_size": 8.2, "mean_absolute_difference_in_changes_between_members_as_percent_of_their_mean_size": 29.3}, "ωB97M-V against r²SCAN+rVV10": {"on_each_member's_sign": {"agree": 4, "disagree": 0}, "on_each_pair's_order": {"agree": 6, "disagree": 0}, "mean_difference": -0.01, "mean_absolute_difference_as_percent_of_the_mean_size": 4.5, "mean_absolute_difference_in_changes_between_members_as_percent_of_their_mean_size": 25.4}, "RPBE against r²SCAN+rVV10": {"on_each_member's_sign": {"agree": 4, "disagree": 0}, "on_each_pair's_order": {"agree": 3, "disagree": 3}, "mean_difference": 0.363, "mean_absolute_difference_as_percent_of_the_mean_size": 29.7, "mean_absolute_difference_in_changes_between_members_as_percent_of_their_mean_size": 98.0}}}, {"quantity": "the energy for the atom to leave with its ligands, in eV", "methods_and_checks": ["A model of a step in thermal atomic layer etching. Materials and reagents are varied systematically, so this pair needn't be a known or workable etch. Each value is the energy of its equation's right side less the left, so a large positive one is a very unfavourable step. What isn't in square brackets is a gas. Each gas is the one written molecule, though some would condense or form dimers, as those of Al and Ga do strongly. Plane-wave PAW DFT, with no zero-point terms. Learned potentials proposed the structures, r²SCAN+rVV10 converged them, and any other method is a single point on those. RPBE has no dispersion term, so can put a state that dispersion binds, as it does a large adsorbed molecule, far too high. This sort missed our check against the temperatures at which chlorosilanes and TiCl₄ begin to etch fluoride powders, which tests only an order. Over 17 cases, the energy of an atom's whole removal from one flat face in r²SCAN+rVV10 put 28 of 38 like pairs (74%) in the measured order, where the mark was 75% and chance gives 50%. Those cases rest on seven slabs, and no other ligand or sort of surface was tested. With two or more ligands on the atom, one search alone can miss a far lower form. "], "members": [{"member": "1", "note": "[Zr with 1 NMe₂] → [vacancy] + ZrF₃(NMe₂).", "r²SCAN+rVV10": 3.08, "HSE06-D3(BJ)": 2.75, "rev-vdW-DF2": 2.34, "RPBE": 0.65, "ωB97M-V": 3.07}, {"member": "2", "note": "[Zr with 2 NMe₂] → [vacancy] + ZrF₂(NMe₂)₂. By a learned potential, the surface with 2 NMe₂ on its Zr atom and 2 F fewer is metastable by about 0.8 eV.", "r²SCAN+rVV10": 3.0, "HSE06-D3(BJ)": 2.67, "rev-vdW-DF2": 2.24, "RPBE": -0.06, "ωB97M-V": 3.05}, {"member": "3", "note": "[Zr with 3 NMe₂] → [vacancy] + ZrF(NMe₂)₃. With 3 NMe₂, the Zr atom has moved 2.7 Å from its site, and is already partly removed. By a learned potential, the surface with 3 NMe₂ on its Zr atom and 3 F fewer is metastable by about 0.8 eV.", "r²SCAN+rVV10": 2.79, "HSE06-D3(BJ)": 2.62, "rev-vdW-DF2": 2.14, "RPBE": -0.2, "ωB97M-V": 2.77}, {"member": "4", "note": "[Zr with 4 NMe₂] → [vacancy] + Zr(NMe₂)₄. With 4 NMe₂, the Zr atom has moved 2.6 Å from its site, and is already partly removed. By a learned potential, the surface with 4 NMe₂ on its Zr atom and 4 F fewer is metastable by about 0.3 eV.", "r²SCAN+rVV10": 2.78, "HSE06-D3(BJ)": 2.76, "rev-vdW-DF2": 2.25, "RPBE": -0.47, "ωB97M-V": 2.81}], "agreement": {"margin": 0.03, "all methods but RPBE": {"on_each_member's_sign": {"agree": 4, "disagree": 0}, "on_each_pair's_order": {"agree": 2, "disagree": 1, "too_close_to_tell": 3}}, "all methods": {"on_each_member's_sign": {"agree": 1, "disagree": 3}, "on_each_pair's_order": {"agree": 2, "disagree": 2, "too_close_to_tell": 2}}, "HSE06-D3(BJ) against r²SCAN+rVV10": {"on_each_member's_sign": {"agree": 4, "disagree": 0}, "on_each_pair's_order": {"agree": 3, "disagree": 1, "too_close_to_tell": 2}, "mean_difference": -0.213, "mean_absolute_difference_as_percent_of_the_mean_size": 7.3, "mean_absolute_difference_in_changes_between_members_as_percent_of_their_mean_size": 98.2}, "rev-vdW-DF2 against r²SCAN+rVV10": {"on_each_member's_sign": {"agree": 4, "disagree": 0}, "on_each_pair's_order": {"agree": 4, "disagree": 0, "too_close_to_tell": 2}, "mean_difference": -0.67, "mean_absolute_difference_as_percent_of_the_mean_size": 23.0, "mean_absolute_difference_in_changes_between_members_as_percent_of_their_mean_size": 70.3}, "ωB97M-V against r²SCAN+rVV10": {"on_each_member's_sign": {"agree": 4, "disagree": 0}, "on_each_pair's_order": {"agree": 4, "disagree": 0, "too_close_to_tell": 2}, "mean_difference": 0.0125, "mean_absolute_difference_as_percent_of_the_mean_size": 0.9, "mean_absolute_difference_in_changes_between_members_as_percent_of_their_mean_size": 22.5}, "RPBE against r²SCAN+rVV10": {"on_each_member's_sign": {"agree": 1, "disagree": 3}, "on_each_pair's_order": {"agree": 5, "disagree": 0, "too_close_to_tell": 1}, "mean_difference": -2.93, "mean_absolute_difference_as_percent_of_the_mean_size": 100.7, "mean_absolute_difference_in_changes_between_members_as_percent_of_their_mean_size": 227.9}}}, {"quantity": "the energy of the whole removal from this site, in eV", "methods_and_checks": ["A model of a step in thermal atomic layer etching. Materials and reagents are varied systematically, so this pair needn't be a known or workable etch. Each value is the energy of its equation's right side less the left, so a large positive one is a very unfavourable step. What isn't in square brackets is a gas. Each gas is the one written molecule, though some would condense or form dimers, as those of Al and Ga do strongly. Plane-wave PAW DFT, with no zero-point terms. Learned potentials proposed the structures, r²SCAN+rVV10 converged them, and any other method is a single point on those. RPBE has no dispersion term, so can put a state that dispersion binds, as it does a large adsorbed molecule, far too high. This sort missed our check against the temperatures at which chlorosilanes and TiCl₄ begin to etch fluoride powders, which tests only an order. Over 17 cases, the energy of an atom's whole removal from one flat face in r²SCAN+rVV10 put 28 of 38 like pairs (74%) in the measured order, where the mark was 75% and chance gives 50%. Those cases rest on seven slabs, and no other ligand or sort of surface was tested. With two or more ligands on the atom, one search alone can miss a far lower form. "], "members": [{"member": "1", "note": "[surface] + HNMe₂ → [vacancy] + ZrF₃(NMe₂) + HF.", "r²SCAN+rVV10": 3.87, "HSE06-D3(BJ)": 3.48, "rev-vdW-DF2": 3.11, "RPBE": 1.72, "ωB97M-V": 3.89}, {"member": "2", "note": "[surface] + 2 HNMe₂ → [vacancy] + ZrF₂(NMe₂)₂ + 2 HF.", "r²SCAN+rVV10": 5.06, "HSE06-D3(BJ)": 4.6, "rev-vdW-DF2": 4.25, "RPBE": 3.01, "ωB97M-V": 5.09}, {"member": "3", "note": "[surface] + 3 HNMe₂ → [vacancy] + ZrF(NMe₂)₃ + 3 HF.", "r²SCAN+rVV10": 6.29, "HSE06-D3(BJ)": 5.77, "rev-vdW-DF2": 5.43, "RPBE": 4.37, "ωB97M-V": 6.32}, {"member": "4", "note": "[surface] + 4 HNMe₂ → [vacancy] + Zr(NMe₂)₄ + 4 HF.", "r²SCAN+rVV10": 7.66, "HSE06-D3(BJ)": 7.05, "rev-vdW-DF2": 6.73, "RPBE": 5.86, "ωB97M-V": 7.67}], "agreement": {"margin": 0.03, "all methods but RPBE": {"on_each_member's_sign": {"agree": 4, "disagree": 0}, "on_each_pair's_order": {"agree": 6, "disagree": 0}}, "all methods": {"on_each_member's_sign": {"agree": 4, "disagree": 0}, "on_each_pair's_order": {"agree": 6, "disagree": 0}}, "HSE06-D3(BJ) against r²SCAN+rVV10": {"on_each_member's_sign": {"agree": 4, "disagree": 0}, "on_each_pair's_order": {"agree": 6, "disagree": 0}, "mean_difference": -0.495, "mean_absolute_difference_as_percent_of_the_mean_size": 8.7, "mean_absolute_difference_in_changes_between_members_as_percent_of_their_mean_size": 5.7}, "rev-vdW-DF2 against r²SCAN+rVV10": {"on_each_member's_sign": {"agree": 4, "disagree": 0}, "on_each_pair's_order": {"agree": 6, "disagree": 0}, "mean_difference": -0.84, "mean_absolute_difference_as_percent_of_the_mean_size": 14.7, "mean_absolute_difference_in_changes_between_members_as_percent_of_their_mean_size": 4.4}, "ωB97M-V against r²SCAN+rVV10": {"on_each_member's_sign": {"agree": 4, "disagree": 0}, "on_each_pair's_order": {"agree": 6, "disagree": 0}, "mean_difference": 0.0225, "mean_absolute_difference_as_percent_of_the_mean_size": 0.4, "mean_absolute_difference_in_changes_between_members_as_percent_of_their_mean_size": 0.6}, "RPBE against r²SCAN+rVV10": {"on_each_member's_sign": {"agree": 4, "disagree": 0}, "on_each_pair's_order": {"agree": 6, "disagree": 0}, "mean_difference": -1.98, "mean_absolute_difference_as_percent_of_the_mean_size": 34.6, "mean_absolute_difference_in_changes_between_members_as_percent_of_their_mean_size": 9.4}}}, {"quantity": "the energy of the whole removal from the bulk crystal, in eV", "methods_and_checks": ["A model of a step in thermal atomic layer etching. Materials and reagents are varied systematically, so this pair needn't be a known or workable etch. Each value is the energy of its equation's right side less the left, so a large positive one is a very unfavourable step. What isn't in square brackets is a gas. Each gas is the one written molecule, though some would condense or form dimers, as those of Al and Ga do strongly. Plane-wave PAW DFT, with no zero-point terms. Learned potentials proposed the structures, r²SCAN+rVV10 converged them, and any other method is a single point on those. RPBE has no dispersion term, so can put a state that dispersion binds, as it does a large adsorbed molecule, far too high. This sort missed our check against the temperatures at which chlorosilanes and TiCl₄ begin to etch fluoride powders, which tests only an order. Over 17 cases, the energy of an atom's whole removal from one flat face in r²SCAN+rVV10 put 28 of 38 like pairs (74%) in the measured order, where the mark was 75% and chance gives 50%. Those cases rest on seven slabs, and no other ligand or sort of surface was tested. With two or more ligands on the atom, one search alone can miss a far lower form. "], "members": [{"member": "1", "note": "[Zr's share of the crystal] + HNMe₂ → ZrF₃(NMe₂) + HF.", "r²SCAN+rVV10": 3.72, "HSE06-D3(BJ)": 3.35, "rev-vdW-DF2": 2.97, "RPBE": 1.57, "ωB97M-V": 3.77}, {"member": "2", "note": "[Zr's share of the crystal] + 2 HNMe₂ → ZrF₂(NMe₂)₂ + 2 HF.", "r²SCAN+rVV10": 4.91, "HSE06-D3(BJ)": 4.47, "rev-vdW-DF2": 4.11, "RPBE": 2.86, "ωB97M-V": 4.97}, {"member": "3", "note": "[Zr's share of the crystal] + 3 HNMe₂ → ZrF(NMe₂)₃ + 3 HF.", "r²SCAN+rVV10": 6.14, "HSE06-D3(BJ)": 5.64, "rev-vdW-DF2": 5.29, "RPBE": 4.22, "ωB97M-V": 6.2}, {"member": "4", "note": "[Zr's share of the crystal] + 4 HNMe₂ → Zr(NMe₂)₄ + 4 HF.", "r²SCAN+rVV10": 7.51, "HSE06-D3(BJ)": 6.92, "rev-vdW-DF2": 6.59, "RPBE": 5.71, "ωB97M-V": 7.55}], "agreement": {"margin": 0.03, "all methods but RPBE": {"on_each_member's_sign": {"agree": 4, "disagree": 0}, "on_each_pair's_order": {"agree": 6, "disagree": 0}}, "all methods": {"on_each_member's_sign": {"agree": 4, "disagree": 0}, "on_each_pair's_order": {"agree": 6, "disagree": 0}}, "HSE06-D3(BJ) against r²SCAN+rVV10": {"on_each_member's_sign": {"agree": 4, "disagree": 0}, "on_each_pair's_order": {"agree": 6, "disagree": 0}, "mean_difference": -0.475, "mean_absolute_difference_as_percent_of_the_mean_size": 8.5, "mean_absolute_difference_in_changes_between_members_as_percent_of_their_mean_size": 5.7}, "rev-vdW-DF2 against r²SCAN+rVV10": {"on_each_member's_sign": {"agree": 4, "disagree": 0}, "on_each_pair's_order": {"agree": 6, "disagree": 0}, "mean_difference": -0.83, "mean_absolute_difference_as_percent_of_the_mean_size": 14.9, "mean_absolute_difference_in_changes_between_members_as_percent_of_their_mean_size": 4.4}, "ωB97M-V against r²SCAN+rVV10": {"on_each_member's_sign": {"agree": 4, "disagree": 0}, "on_each_pair's_order": {"agree": 6, "disagree": 0}, "mean_difference": 0.0525, "mean_absolute_difference_as_percent_of_the_mean_size": 0.9, "mean_absolute_difference_in_changes_between_members_as_percent_of_their_mean_size": 0.6}, "RPBE against r²SCAN+rVV10": {"on_each_member's_sign": {"agree": 4, "disagree": 0}, "on_each_pair's_order": {"agree": 6, "disagree": 0}, "mean_difference": -1.98, "mean_absolute_difference_as_percent_of_the_mean_size": 35.5, "mean_absolute_difference_in_changes_between_members_as_percent_of_their_mean_size": 9.4}}}, {"quantity": "the energy to take up the last ligand from another reagent, in eV", "methods_and_checks": ["A model of a step in thermal atomic layer etching. Materials and reagents are varied systematically, so this pair needn't be a known or workable etch. Each value is the energy of its equation's right side less the left, so a large positive one is a very unfavourable step. What isn't in square brackets is a gas. Each gas is the one written molecule, though some would condense or form dimers, as those of Al and Ga do strongly. Plane-wave PAW DFT, with no zero-point terms. Learned potentials proposed the structures, r²SCAN+rVV10 converged them, and any other method is a single point on those. RPBE has no dispersion term, so can put a state that dispersion binds, as it does a large adsorbed molecule, far too high. This sort missed our check against the temperatures at which chlorosilanes and TiCl₄ begin to etch fluoride powders, which tests only an order. Over 17 cases, the energy of an atom's whole removal from one flat face in r²SCAN+rVV10 put 28 of 38 like pairs (74%) in the measured order, where the mark was 75% and chance gives 50%. Those cases rest on seven slabs, and no other ligand or sort of surface was tested. With two or more ligands on the atom, one search alone can miss a far lower form. "], "members": [{"member": "1", "note": "[surface] + Ga(NMe₂)₃ → [Zr with 1 NMe₂] + GaF(NMe₂)₂.", "r²SCAN+rVV10": 0.05, "HSE06-D3(BJ)": 0.05, "rev-vdW-DF2": 0.08, "RPBE": 0.16, "ωB97M-V": 0.12}, {"member": "2", "note": "[Zr with 1 NMe₂] + Ga(NMe₂)₃ → [Zr with 2 NMe₂] + GaF(NMe₂)₂. By a learned potential, the surface with 2 NMe₂ on its Zr atom and 2 F fewer is metastable by about 0.8 eV.", "r²SCAN+rVV10": 0.54, "HSE06-D3(BJ)": 0.52, "rev-vdW-DF2": 0.54, "RPBE": 1.08, "ωB97M-V": 0.53}, {"member": "3", "note": "[Zr with 2 NMe₂] + Ga(NMe₂)₃ → [Zr with 3 NMe₂] + GaF(NMe₂)₂. With 3 NMe₂, the Zr atom has moved 2.7 Å from its site, and is already partly removed. By a learned potential, the surface with 3 NMe₂ on its Zr atom and 3 F fewer is metastable by about 0.8 eV.", "r²SCAN+rVV10": 0.7, "HSE06-D3(BJ)": 0.53, "rev-vdW-DF2": 0.59, "RPBE": 0.59, "ωB97M-V": 0.81}, {"member": "4", "note": "[Zr with 3 NMe₂] + Ga(NMe₂)₃ → [Zr with 4 NMe₂] + GaF(NMe₂)₂. With 3 NMe₂, the Zr atom has moved 2.7 Å from its site, and is already partly removed. With 4 NMe₂, the Zr atom has moved 2.6 Å from its site, and is already partly removed. By a learned potential, the surface with 3 NMe₂ on its Zr atom and 3 F fewer is metastable by about 0.8 eV.", "r²SCAN+rVV10": 0.65, "HSE06-D3(BJ)": 0.44, "rev-vdW-DF2": 0.5, "RPBE": 0.85, "ωB97M-V": 0.61}], "agreement": {"margin": 0.03, "all methods but RPBE": {"on_each_member's_sign": {"agree": 4, "disagree": 0}, "on_each_pair's_order": {"agree": 4, "disagree": 1, "too_close_to_tell": 1}}, "all methods": {"on_each_member's_sign": {"agree": 4, "disagree": 0}, "on_each_pair's_order": {"agree": 3, "disagree": 3}}, "HSE06-D3(BJ) against r²SCAN+rVV10": {"on_each_member's_sign": {"agree": 4, "disagree": 0}, "on_each_pair's_order": {"agree": 4, "disagree": 1, "too_close_to_tell": 1}, "mean_difference": -0.1, "mean_absolute_difference_as_percent_of_the_mean_size": 20.6, "mean_absolute_difference_in_changes_between_members_as_percent_of_their_mean_size": 37.9}, "rev-vdW-DF2 against r²SCAN+rVV10": {"on_each_member's_sign": {"agree": 4, "disagree": 0}, "on_each_pair's_order": {"agree": 5, "disagree": 1}, "mean_difference": -0.0575, "mean_absolute_difference_as_percent_of_the_mean_size": 14.9, "mean_absolute_difference_in_changes_between_members_as_percent_of_their_mean_size": 31.6}, "ωB97M-V against r²SCAN+rVV10": {"on_each_member's_sign": {"agree": 4, "disagree": 0}, "on_each_pair's_order": {"agree": 6, "disagree": 0}, "mean_difference": 0.0325, "mean_absolute_difference_as_percent_of_the_mean_size": 11.9, "mean_absolute_difference_in_changes_between_members_as_percent_of_their_mean_size": 25.7}, "RPBE against r²SCAN+rVV10": {"on_each_member's_sign": {"agree": 4, "disagree": 0}, "on_each_pair's_order": {"agree": 3, "disagree": 3}, "mean_difference": 0.185, "mean_absolute_difference_as_percent_of_the_mean_size": 49.5, "mean_absolute_difference_in_changes_between_members_as_percent_of_their_mean_size": 99.0}}}, {"quantity": "the energy of the whole removal from this site by that reagent, in eV", "methods_and_checks": ["A model of a step in thermal atomic layer etching. Materials and reagents are varied systematically, so this pair needn't be a known or workable etch. Each value is the energy of its equation's right side less the left, so a large positive one is a very unfavourable step. What isn't in square brackets is a gas. Each gas is the one written molecule, though some would condense or form dimers, as those of Al and Ga do strongly. Plane-wave PAW DFT, with no zero-point terms. Learned potentials proposed the structures, r²SCAN+rVV10 converged them, and any other method is a single point on those. RPBE has no dispersion term, so can put a state that dispersion binds, as it does a large adsorbed molecule, far too high. This sort missed our check against the temperatures at which chlorosilanes and TiCl₄ begin to etch fluoride powders, which tests only an order. Over 17 cases, the energy of an atom's whole removal from one flat face in r²SCAN+rVV10 put 28 of 38 like pairs (74%) in the measured order, where the mark was 75% and chance gives 50%. Those cases rest on seven slabs, and no other ligand or sort of surface was tested. With two or more ligands on the atom, one search alone can miss a far lower form. "], "members": [{"member": "1", "note": "[surface] + Ga(NMe₂)₃ → [vacancy] + ZrF₃(NMe₂) + GaF(NMe₂)₂.", "r²SCAN+rVV10": 3.14, "HSE06-D3(BJ)": 2.8, "rev-vdW-DF2": 2.42, "RPBE": 0.81, "ωB97M-V": 3.19}, {"member": "2", "note": "[surface] + 2 Ga(NMe₂)₃ → [vacancy] + ZrF₂(NMe₂)₂ + 2 GaF(NMe₂)₂.", "r²SCAN+rVV10": 3.59, "HSE06-D3(BJ)": 3.24, "rev-vdW-DF2": 2.86, "RPBE": 1.18, "ωB97M-V": 3.69}, {"member": "3", "note": "[surface] + 3 Ga(NMe₂)₃ → [vacancy] + ZrF(NMe₂)₃ + 3 GaF(NMe₂)₂.", "r²SCAN+rVV10": 4.09, "HSE06-D3(BJ)": 3.72, "rev-vdW-DF2": 3.35, "RPBE": 1.63, "ωB97M-V": 4.23}, {"member": "4", "note": "[surface] + 4 Ga(NMe₂)₃ → [vacancy] + Zr(NMe₂)₄ + 4 GaF(NMe₂)₂.", "r²SCAN+rVV10": 4.72, "HSE06-D3(BJ)": 4.31, "rev-vdW-DF2": 3.96, "RPBE": 2.21, "ωB97M-V": 4.88}], "agreement": {"margin": 0.03, "all methods but RPBE": {"on_each_member's_sign": {"agree": 4, "disagree": 0}, "on_each_pair's_order": {"agree": 6, "disagree": 0}}, "all methods": {"on_each_member's_sign": {"agree": 4, "disagree": 0}, "on_each_pair's_order": {"agree": 6, "disagree": 0}}, "HSE06-D3(BJ) against r²SCAN+rVV10": {"on_each_member's_sign": {"agree": 4, "disagree": 0}, "on_each_pair's_order": {"agree": 6, "disagree": 0}, "mean_difference": -0.367, "mean_absolute_difference_as_percent_of_the_mean_size": 9.5, "mean_absolute_difference_in_changes_between_members_as_percent_of_their_mean_size": 4.4}, "rev-vdW-DF2 against r²SCAN+rVV10": {"on_each_member's_sign": {"agree": 4, "disagree": 0}, "on_each_pair's_order": {"agree": 6, "disagree": 0}, "mean_difference": -0.737, "mean_absolute_difference_as_percent_of_the_mean_size": 19.0, "mean_absolute_difference_in_changes_between_members_as_percent_of_their_mean_size": 2.5}, "ωB97M-V against r²SCAN+rVV10": {"on_each_member's_sign": {"agree": 4, "disagree": 0}, "on_each_pair's_order": {"agree": 6, "disagree": 0}, "mean_difference": 0.113, "mean_absolute_difference_as_percent_of_the_mean_size": 2.9, "mean_absolute_difference_in_changes_between_members_as_percent_of_their_mean_size": 7.1}, "RPBE against r²SCAN+rVV10": {"on_each_member's_sign": {"agree": 4, "disagree": 0}, "on_each_pair's_order": {"agree": 6, "disagree": 0}, "mean_difference": -2.43, "mean_absolute_difference_as_percent_of_the_mean_size": 62.5, "mean_absolute_difference_in_changes_between_members_as_percent_of_their_mean_size": 11.3}}}]}